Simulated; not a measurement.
{"formula": "SrErCuS3", "space_group": "Cmcm", "property": "lattice thermal conductivity", "of": {"temperature_K": 300}, "method": {"name": "harmonic phonons by finite displacements in r²SCAN", "program": "Our DFT code for the forces and phonopy 4.13 for the interpolation, with our own scripts for the force constants and sums", "known_error": "In our tests of r²SCAN, 11 of 136 crystals with a measured structure had an imaginary mode, and in 7 crystals whose lowest mode was at 20i to 73i cm⁻¹, VASP's lay within 9 cm⁻¹ of it."}, "notes": ["Wavevectors q are in the reciprocal axes of the conventional cell. After ≡ comes the shortest equivalent one.", "Our tests of these vibrations against measurement had no crystal with a partly filled 4f shell in the core.", "The remaining notes are on the crystal's structure and ground state.", "Er is calculated as trivalent, with its 4f electrons held in the core, so their moment and levels are left out. Its PAW file is pslibrary's, regenerated with an added f projector that was set by agreement with VASP.", "r²SCAN puts Cu's and Ag's filled d levels too high, so such a compound's gap is typically 0.6 to 1.1 eV too narrow, and can close."], "caution": "Some of these results are doubtful; see the notes after them.", "structure": {"cell": {"a": 3.91, "b": 12.998, "c": 10.105}, "sites": [["Sr", "4c", 0, 0.2517, 0.25], ["Er", "4a", 0, 0, 0], ["Cu", "4c", 0, 0.5277, 0.25], ["S", "4c", 0, 0.9249, 0.25], ["S", "8f", 0, 0.3646, 0.5675]], "relaxed_in": "r²SCAN", "starting_structure": "a measured one from the Crystallography Open Database"}, "values": {"conductivity_W_per_m_K": null}, "ground_state": {"method": "r²SCAN", "program": "our DFT code", "energy_above_hull_meV_per_atom": 0, "magnetic_order_without_4f_moments": "none"}, "notes_on_the_results": {"notes": ["No conductivity was calculated, since the Boltzmann equation needs every phonon to be real.", "There are imaginary modes at 1 of the 6 wavevectors that were calculated. The lowest calculated mode is 19i cm⁻¹ at the zone-boundary point q = (1, 0, 0) ≡ (0, 1, 0). It has 37% of its kinetic energy on Er, 33% on Sr and 21% on S, and moves the atoms mostly along c. Sr moves furthest. So the crystal would probably distort at 0 K, unless zero-point motion prevents it. Heat can make such a structure stable, which harmonic phonons can't show."]}, "run_times": {"this_property": ["Our DFT code, r²SCAN single point, 15 runs (12 atoms, 96 k-points): 27 to 44 s each on 4 vCPUs (AMD EPYC), summing to 9.5 min.", "Our DFT code, r²SCAN single point, 41 runs (24 atoms, 48 k-points): 22 to 38 s each on 16 vCPUs, summing to 19 min.", "Our DFT code, r²SCAN DFPT permittivity and Born charges with their ground state (12 atoms, 81 k-points, 160-point k-mesh for the field's response in a reduced basis, 336-point k-mesh for the sum of the electric susceptibility): 2.0 min on 16 vCPUs (AMD EPYC).", "phonopy, phonon spectrum and thermal properties from given force constants (12 atoms): 4 s on 4 vCPUs (AMD EPYC).", "phonopy, phonon density of states from given force constants (12 atoms): 2 s on 4 vCPUs (AMD EPYC).", "Together these used 6.4 vCPU-hours."]}}